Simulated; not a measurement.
{"formula": "MnO2", "space_group": "P6_3mc", "property": "effective masses", "method": {"name": "r²SCAN+U+rVV10 without spin–orbit coupling or phonons, as the bare bands' conductivity masses, averaged over each edge's carriers at 300 K", "program": "The DFT code and BoltzTraP2 26.3.1"}, "notes": ["A carrier's mass is the harmonic mean over directions.", "The distance to the next band is the least at one k-point, among the states within 0.1 eV of the edge.", "A density-of-states mass is that of one band with both spins which would hold as many carriers.", "The moments are held in their order, which a real crystal may have lost at 300 K. Another order, even of nearly the same energy, can halve or double a heavy mass.", "These masses can depend strongly on the U, and with the same U two codes differed by a quarter in one of our tests. Real carriers in such a crystal may hop as small polarons, which are left out.", "Coordinates of k are in the reciprocal axes of the conventional cell.", "The remaining notes are on the crystal's structure and ground state.", "In our tests on oxides, the gap in r²SCAN with a U missed measured ones by 0.5 eV on average, and was about as often too wide as too narrow.", "r²SCAN+U+rVV10 can choose the wrong magnetic order, or give one to a crystal that really has none."], "caution": "Some of these results are doubtful; see the notes after them.", "values": {"electron_mass_mₑ": 0.95, "electron_masses_by_direction_mₑ": {"in the ab plane": 0.82, "along c": 1.4}, "electron_density_of_states_mass_mₑ": 2.0, "effective_density_of_conduction_states_at_300_K_per_cm3": 7.1e+19, "conduction_bottom_at": "near k = (0.3, 0, 0)", "distance_to_the_next_conduction_band_of_its_spin_eV": 0.37, "distance_to_the_conduction_bottom_of_the_other_spin_eV": 0.63, "hole_mass_mₑ": 4.7, "hole_masses_by_direction_mₑ": {"in the ab plane": 3.4, "along c": 18}, "hole_density_of_states_mass_mₑ": 13, "effective_density_of_valence_states_at_300_K_per_cm3": 1.2e+21, "valence_top_at": "near k = (0.14, 0, 0)", "distance_to_the_next_valence_band_of_its_spin_eV": 0.0, "distance_to_the_valence_top_of_the_other_spin_eV": 0.18}, "structure": {"cell": {"a": 2.864, "c": 8.817}, "sites": [["Mn", "2b", "1/3", "2/3", 0], ["O", "2a", 0, 0, 0.1072], ["O", "2b", "1/3", "2/3", 0.3927]], "relaxed_in": "r²SCAN+U+rVV10 (U = 1.7 eV on Mn)", "starting_structure": "a calculated one from the Open Quantum Materials Database"}, "ground_state": {"method": "r²SCAN+U+rVV10", "program": "dft", "energy_above_hull_meV_per_atom": 72, "magnetic_order": "ferromagnetic"}, "notes_on_the_results": {"notes": ["The remaining notes are on the crystal's structure and ground state.", "The crystal's relaxation began in space group Cmc2_1 with 6 atoms in the primitive cell, and ended within 0.03 Å of the higher symmetry of space group P6_3mc.", "The crystal lies 72 meV per atom above another structure of this formula, a measured one (COD 1514234) in space group P4_2/mnm."], "on_the_method": {"known_error": "We have no test on magnets or on bands as narrow as its holes', whose masses depend strongly on the functional and the U, and whose real carriers often hop as small polarons."}}, "run_times": {"this_property": ["r²SCAN+U+rVV10 single point with band energies, 5 runs (6 atoms, 784 k-points, spin-polarised): from 5 s (bands at 259 k-points) to 25 s (bands at 295 k-points) on 16 vCPUs, summing to 64 s.", "r²SCAN+U+rVV10 single point with band energies (6 atoms, 784 k-points, bands at 2 k-points, spin-polarised): 26 s on 4 vCPUs (Intel Xeon).", "BoltzTraP2, band interpolation and Boltzmann transport (6 atoms, 6 bands, 660 irreducible k-points): 16 s on 4 vCPUs (Intel Xeon).", "Together these used 20 vCPU-minutes."]}}